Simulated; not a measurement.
{"formula": "SrY2S4", "space_group": "Pnma", "property": "point defect", "of": {"defect": "F on S's site", "site": ["S", "4c", 0.4763, 0.25, 0.2842]}, "method": {"name": "r²SCAN supercell at one k-point, searched from several starting structures in PBEsol, corrected for its size, and set against HSE06's band edges", "program": "VASP 6.6.1, with our DFT code for the band edges and the permittivity, and pydefect 0.10.1 for the correction", "known_error": "Twenty donors' levels were 0.15 eV from measured ones on average, but the seven deeper than 0.1 eV were 0.4 off and the worst 1.4; formation energies were 0.5 eV off for Schottky and Frenkel pairs, nearly all in halides, and a like calculation of neutral oxygen vacancies was 0.8 eV off."}, "notes": ["The remaining notes are on the crystal's structure and ground state.", "The gap in r²SCAN is typically 20 to 30% too narrow, by our tests."], "caution": "Some of these results are doubtful; see the notes after them.", "values": {"host_band_gap_eV": 2.76, "stable_charges": [1, 0], "transition_levels": [{"charges": "+1/0", "above_valence_band_eV": 2.73, "below_conduction_band_eV": 0.03, "kind": "shallow donor"}], "formation_energy_with_fermi_level_at_valence_band_top_eV": {"+1": -1.79, "0": 0.94}, "formation_energy_with_fermi_level_in_mid_gap_eV": -0.41, "growth_for_these_energies": {"favours_the_defect": "most", "chemical_potentials_from_elements_at_0_K_eV": {"F": -5.53, "S": -3.14}, "in_equilibrium_with": ["solid SrS from the Materials Project", "solid Y₅S₆ from Alexandria", "solid Sr₇Y₆SF₃₀ (structure by analogy)"]}}, "structure": {"cell": {"a": 12.039, "b": 3.992, "c": 14.347}, "sites": [["Sr", "4c", 0.2419, 0.25, 0.162], ["Y", "4c", 0.0666, 0.25, 0.3894], ["Y", "4c", 0.0817, 0.25, 0.8994], ["S", "4c", 0.0866, 0.25, 0.578], ["S", "4c", 0.2933, 0.25, 0.8257], ["S", "4c", 0.3707, 0.25, 0.5275], ["S", "4c", 0.4763, 0.25, 0.2842]], "relaxed_in": "r²SCAN", "starting_structure": "a calculated one from the Materials Project"}, "ground_state": {"method": "r²SCAN", "program": "our DFT code", "energy_above_hull_meV_per_atom": 0, "magnetic_order": "none"}, "notes_on_the_results": {"notes": ["Charges from +1 to −1 were calculated, in a supercell of 84 atoms whose images lie 12.0 Å apart. There, at one mean-value k-point, away from Γ, VASP relaxed ten defect structures with PBEsol, and then, with r²SCAN, the best at each charge that the defect held. A relaxation stops, often at its first step in the second functional, once it is predicted to gain under 4 meV more in the first or 8 meV in the second, and that gain is counted. One that runs out of steps may have up to 50 meV left. The size correction (after Kumagai and Oba) uses a static permittivity of 14.5 to 17.0 by axis. Of three sites it is on the one that is lowest at a charge of +1, by 0.21 and 0.54 eV in PBEsol. Its other charges were started only there, and on another site its levels may differ. Of the four sites that S has, only three were calculated.", "Aligned by the mean electrostatic potential, HSE06's valence-band top lies 0.38 eV below r²SCAN's, and its conduction-band bottom 0.14 eV above r²SCAN's, whose gap is 2.24 eV with the supercell's settings. Unless it is said below, a deep level stays put while those edges move, so its depth changes by that edge's shift.", "The level (+1/0) is shallow: no deeper state of its electron was found by a search that began in PBEsol, and a hydrogen-like model with a calculated band mass of 0.56 free-electron masses binds it by roughly 0.032 eV.", "At a charge of +1, it has 2 Y at 2.27 Å, where S had 3 Y at 2.68 to 2.72 Å and 2 Sr at 3.29 to 3.32 Å (of which 2 Sr are now 3.62 Å away and 1 Y is now 3.52 Å away), and lies 0.6 Å off the site.", "At a charge of −1 the extra electrons spread widely from each of the search's usual starting structures that settled in PBEsol, whose conduction band lies too low. So four distorted starting structures were relaxed again at a k-point where that band lies 0.55 eV higher. None gave a settled structure with those electrons localised in the gap. A DX centre isn't ruled out.", "F₂ is taken as no richer than at 1000 K and 1 bar, and all else is at 0 K. With the Fermi level less than 1.79 eV above the valence-band top its energy is below zero, so it would form until it had pushed the Fermi level back.", "Only the nearest neighbours are listed, so longer bonds may be left out. HSE06 often makes so wide a gap too narrow, by a few tenths of an eV or, in the widest, by over 2 eV, so levels may lie further from one edge or both than is given, and one just inside the true gap may be missed. The edges' error also passes into the formation energies of charged states, and of those with a shallow or localised carrier."]}, "run_times": {"this_property": ["Our DFT code, r²SCAN single point (28 atoms, 12 k-points): 19 s on 4 vCPUs (AMD EPYC).", "Our DFT code, HSE06 single point (28 atoms, 12 k-points): 1.8 min on 32 vCPUs (AMD EPYC).", "Our DFT code, r²SCAN single point with band energies (28 atoms, 32 k-points, bands at 4 k-points): 11 s on 16 vCPUs (AMD EPYC).", "Our DFT code, r²SCAN DFPT Γ-point phonons, permittivity and Born charges with their ground state (28 atoms, 24 k-points, further k-points of its own for the field's response): 2.8 min on 16 vCPUs (AMD EPYC).", "pydefect, finite-size charge corrections, 9 runs: 2 to 3 s each on 4 vCPUs (AMD EPYC), summing to 25 s.", "Its runs, timed or not, include those on the perfect crystal, and any on an element, but not those behind its hull of competing phases."]}}